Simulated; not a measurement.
{"formula": "Sr2GaGeN", "space_group": "P2_1/m", "property": "point defect", "of": {"defect": "Mg on Ga's site"}, "method": {"name": "r²SCAN supercell at one k-point, searched from several starting structures in PBEsol, corrected for its size, and set against HSE06's band edges", "program": "VASP 6.6.1, with our DFT code for the band edges and the permittivity, and pydefect 0.10.1 for the correction", "known_error": "Twenty-four acceptors' levels were 0.26 eV from measured ones on average, and mostly too deep; formation energies were 0.5 eV off for Schottky and Frenkel pairs, nearly all in halides, and a like calculation of neutral oxygen vacancies was 0.8 eV off."}, "notes": ["Charges from +1 to −1 were calculated, in a supercell of 50 atoms whose images lie 10.1 Å apart. There, at one mean-value k-point, away from Γ, VASP relaxed ten defect structures with PBEsol, and then, with r²SCAN, the best at each charge that the defect held. A relaxation stops, often at its first step in the second functional, once it is predicted to gain under 4 meV more in the first or 8 meV in the second, and that gain is counted. One that runs out of steps may have up to 50 meV left. The size correction (after Kumagai and Oba) uses a static permittivity of 15 to 29 by axis.", "N₂ is taken as no richer than at 1000 K and 1 bar, and all else is at 0 K.", "Only the nearest neighbours are listed, so longer bonds may be left out."], "caution": "Some of these results are doubtful; see the notes after them.", "values": {"host_band_gap_eV": 0.5, "stable_charges": [0, -1], "further_charges_may_be_stable": true, "transition_levels": [{"charges": "0/-1", "above_valence_band_eV": null, "below_conduction_band_eV": null}], "formation_energy_with_fermi_level_at_valence_band_top_eV": {"0": null, "-1": 0.97}, "formation_energy_with_fermi_level_in_mid_gap_eV": 0.72, "growth_for_these_energies": {"favours_the_defect": "most", "chemical_potentials_from_elements_at_0_K_eV": {"Mg": -0.75, "Ga": -0.92}, "in_equilibrium_with": ["solid Sr₂Ge from the Materials Project", "solid Mg₃N₂ from the Materials Project", "solid Sr₆Ge₅N₂ from the Materials Project", "solid SrMg₂N₂ from the Materials Project"]}}, "structure": {"cell": {"a": 6.915, "b": 4.065, "c": 8.772, "beta": 108.63}, "sites": [["Sr", "2e", 0.1871, 0.25, 0.3776], ["Sr", "2e", 0.2016, 0.25, 0.9661], ["Ga", "2e", 0.5351, 0.25, 0.7533], ["Ge", "2e", 0.6747, 0.25, 0.2987], ["N", "2e", 0.8224, 0.25, 0.8293]], "relaxed_in": "r²SCAN", "starting_structure": "a calculated one from the Materials Project"}, "ground_state": {"method": "r²SCAN", "program": "our DFT code", "energy_above_hull_meV_per_atom": 0, "magnetic_order": "none"}, "notes_on_the_results": {"notes": ["Aligned by the mean electrostatic potential, HSE06's valence-band top lies 0.20 eV below r²SCAN's, and its conduction-band bottom 0.10 eV above r²SCAN's, whose gap is 0.20 eV with the supercell's settings. Unless it is said below, a deep level stays put while those edges move, so its depth changes by that edge's shift.", "The level (0/−1) isn't settled: at a charge of 0, not every starting structure settled in the search for a distortion that traps its hole. It isn't known whether the defect can turn positive.", "At a charge of −1, it has 1 N at 1.98 Å and 2 Ge at 2.58 Å, where Ga had 1 N at 1.88 Å and 2 Ge at 2.45 Å.", "These further numbers aren't settled. With a calculated band mass of 0.22 free-electron masses, a hydrogen-like model would bind the hole at a charge of 0 by under 0.01 eV.", "These numbers aren't settled, and are only for information. With the Fermi level at the valence-band top, the formation energy came out at 0.97 eV or less at a charge of 0. A bound isn't a run's energy, but that of the next charge with a weakly bound carrier added.", "With the Fermi level at the valence-band top, the formation energy is 3.88 eV at a charge of +1. By these runs that charge is never stable, and in a larger cell the defect may not keep it.", "The remaining notes are on the crystal's structure and ground state.", "In r²SCAN, a gap as narrow as this crystal's is often half the real one, or less."]}, "run_times": {"this_property": ["Our DFT code, r²SCAN single point (10 atoms, 36 k-points): 8 s on 4 vCPUs (AMD EPYC).", "Our DFT code, HSE06 single point with band energies (10 atoms, 72 k-points, bands at 3 k-points): 1.8 min on 16 vCPUs (AMD EPYC).", "Our DFT code, r²SCAN single point with band energies (10 atoms, 96 k-points, bands at 4 k-points): 13 s on 4 vCPUs (AMD EPYC).", "Our DFT code, r²SCAN DFPT Γ-point phonons, permittivity and Born charges with their ground state (10 atoms, 96 k-points, 672-point k-mesh for the density and further k-points of its own for the field's response): 3.1 min on 16 vCPUs (AMD EPYC).", "pydefect, finite-size charge corrections, 9 runs: 2 to 3 s each on 4 vCPUs, summing to 21 s.", "Its runs, timed or not, include those on the perfect crystal, and any on an element, but not those behind its hull of competing phases."]}}